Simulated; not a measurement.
{"material": "amorphous Sb₂₃Ge₂₁Te₅₆", "family": "selector and phase-change alloys", "design": {"base": "Te", "second": "Ge", "second_percent": 21, "third": "Sb", "third_percent": 23, "fourth": null, "fourth_percent": 0}, "nominal_atomic_percent": {"Ge": 21.0, "Sb": 23.0, "Te": 56.0}, "method": "One cell of this glass, which learned potentials quenched from the melt and DFT then relaxed. One cell's values scatter about the glass's. The melts were cooled under a load, which was chosen to bring six trial glasses near their measured densities. So fast a quench leaves more disorder than a real glass has, and the composition may really crystallise or unmix. The cells were relaxed in r²SCAN+rVV10 at one k-point, without spin, first by VASP and then more tightly by our DFT code, which moved this cell's atoms by up to 0.35 Å. The density, the neighbours, the spectrum and HSE06's levels are our DFT code's, of the cells as it left them. The moduli, the formation energy and any dielectric constant are VASP's, of the cells as VASP had left them. A cell counts as relaxed if no force is over 0.15 eV/Å. A learned potential proposes how the ions follow a strain or a field, and directions in which it slides are pinned. That can leave one cell's modulus a fifth too high. The moduli are Voigt's averages, an upper bound. Neighbours are counted within 0.4 Å of the sum of their covalent radii but not across four-membered rings, and their means are over the atoms. The mean bond length averages each kind of bond's median. The formation energy is from the elements' crystals and molecules, whose runs had their own cutoff and k-meshes, with no correction. The electrons' responses are plain r²SCAN's. The spectrum is our DFT code's, of independent electrons on a 2×2×2 mesh, with the empty bands raised by HSE06's shift. Tauc's line is fitted where α is 100,000 to 400,000 per cm. The index is at 1550 nm, from that spectrum alone. The index leaves out the defects' absorption, below the Tauc gap or under 0.25 eV in r²SCAN. A nearly gapless cell's index can be a fifth from the others'. In plain r²SCAN this cell's gap is 0.41 eV at Γ, but 0.23 eV on the spectrum's mesh, so a gap at Γ overstates its band gap.", "check_against_measurements": {"summary": "Against measurements on chalcogenide films and glasses, this method's mean error, and its root-mean-square error in a change, were: density 3% low and 4% (32 cases, and 1 with no value); Young's modulus 14% low and 20% (32 cases); index 7% high and 11% (18 cases); dielectric constant κ 4% high and 24% (8 cases, and 2 with no value); Tauc gap 22% low and 29% (27 cases). Over amorphous materials of all sorts, they were 1% high and 2% for 50 bond lengths, and 1% high and 13% for 53 coordination numbers. Between like materials the Tauc gap did no better than predicting no change. There were too few cases to judge dielectric constant κ. No formation energy or thermal conductivity was compared. The check didn't have our DFT code's relaxation, spectra and levels, so the errors with those are untested.", "properties": {"density": {"bar": "met", "least_change_taken_as_resolved": "10%"}, "Young's modulus": {"bar": "missed, with an error in a change of 20%, against a bar of 13% and 44% for predicting no change", "least_change_taken_as_resolved": "22%"}, "refractive index": {"bar": "missed, with an error in a change of 11%, against a bar of 3.5% and 22% for predicting no change", "least_change_taken_as_resolved": "13%"}, "mean bond length": {"bar": "missed, with an error in a change of 2.7% among films, against a bar of 2% and 22% for predicting no change", "least_change_taken_as_resolved": "4%"}, "mean coordination number": {"bar": "missed, with an error in a change of 13% (15% among films), against a bar of 10% and 69% for predicting no change", "least_change_taken_as_resolved": "17%"}}, "failed": {"Tauc gap, between like materials": "an error in a change of 29%, against a bar of 9% and 24% for predicting no change"}}, "atoms_in_the_cell": {"Ge": 20, "Sb": 22, "Te": 54}, "density_g_per_cm3": 5.709, "youngs_modulus_gpa": null, "mean_coordination": 2.792, "mean_bond_length_angstrom": 2.816, "formation_energy_ev_per_atom": 0.035, "refractive_index": null, "tauc_gap_ev": 0.606, "bulk_modulus_gpa": null, "shear_modulus_gpa": null, "hse06_gap_between_levels_at_gamma_ev": 0.613, "failures": ["It gave no response to a field. As VASP had left it, its gap in r²SCAN is under 0.25 eV on the spectrum's finer mesh, which is too narrow for a finite field, and its response is left out."], "structure_from_the_learned_potential": {"cubic_cell_side_angstrom": 14.608, "positions_angstrom": {"Ge": [[5.514, 8.171, 8.22], [9.197, 0.756, 9.481], [8.855, 11.704, 8.095], [9.907, 3.261, 6.733], [12.545, 12.831, 7.964], [9.493, 14.409, 5.594], [9.547, 2.521, 12.794], [8.725, 8.906, 6.066], [12.118, 8.778, 6.769], [9.316, 13.988, 2.057], [12.842, 13.6, 2.37], [3.822, 0.22, 2.615], [9.436, 9.848, 3.756], [0.463, 11.192, 5.923], [14.36, 13.945, 13.394], [6.139, 11.647, 2.293], [1.415, 5.775, 11.207], [10.647, 13.45, 13.126], [3.242, 12.445, 14.403], [2.957, 6.292, 2.214]], "Sb": [[3.589, 9.391, 11.634], [5.086, 13.694, 9.807], [5.763, 7.18, 4.841], [9.137, 5.404, 3.501], [2.355, 3.057, 4.609], [8.769, 10.055, 13.72], [3.917, 6.41, 12.105], [0.092, 10.221, 13.111], [8.012, 7.196, 10.896], [6.154, 2.402, 7.29], [11.794, 4.954, 5.77], [1.726, 0.624, 12.033], [7.196, 2.625, 1.234], [13.51, 6.22, 13.825], [0.985, 2.339, 0.82], [6.599, 3.958, 13.313], [1.886, 6.863, 6.418], [3.2, 10.896, 5.927], [10.519, 6.402, 13.857], [13.709, 3.447, 9.033], [1.955, 0.859, 7.709], [0.564, 9.173, 2.114]], "Te": [[8.017, 6.368, 6.424], [12.984, 12.233, 11.883], [4.229, 1.079, 5.371], [2.877, 8.593, 4.232], [12.753, 0.832, 0.247], [11.098, 0.988, 7.476], [11.233, 1.072, 11.335], [2.833, 8.836, 8.287], [3.39, 3.616, 1.992], [7.303, 13.538, 3.666], [5.542, 5.753, 9.812], [3.985, 1.717, 9.693], [13.472, 10.318, 4.044], [7.033, 9.22, 2.572], [2.767, 12.846, 8.324], [7.127, 1.706, 11.663], [10.979, 0.828, 3.501], [14.428, 0.685, 9.642], [13.832, 3.042, 6.155], [3.836, 3.665, 13.224], [8.009, 2.62, 5.035], [14.077, 7.594, 11.247], [0.38, 6.264, 3.22], [9.782, 3.8, 1.14], [6.038, 9.82, 10.336], [2.603, 12.436, 11.75], [10.783, 11.959, 1.325], [3.606, 12.074, 2.989], [12.86, 9.084, 0.356], [6.804, 14.256, 7.502], [1.137, 0.672, 3.145], [12.325, 6.357, 8.124], [7.146, 7.527, 13.533], [10.706, 12.001, 6.052], [14.291, 13.692, 6.05], [6.769, 10.599, 6.576], [8.527, 3.381, 8.966], [10.676, 8.667, 12.046], [0.073, 3.846, 12.41], [4.142, 5.155, 6.133], [0.562, 12.226, 0.67], [4.12, 9.611, 14.442], [6.173, 11.879, 14.274], [13.917, 10.292, 8.173], [13.564, 4.217, 1.921], [3.666, 0.619, 14.346], [1.676, 4.619, 8.85], [6.497, 5.732, 2.463], [9.926, 9.188, 8.428], [10.075, 4.978, 11.48], [2.042, 7.281, 14.476], [8.828, 12.03, 11.642], [10.694, 7.664, 2.816], [8.237, 0.271, 14.468]]}}, "structure_relaxed_by_dft": {"cubic_cell_side_angstrom": 14.745, "positions_angstrom": {"Ge": [[5.495, 8.219, 8.326], [9.347, 0.806, 9.609], [9.503, 11.778, 8.093], [10.118, 3.136, 6.695], [12.77, 12.766, 7.801], [9.608, 14.349, 5.652], [9.685, 2.843, 12.964], [8.857, 8.961, 6.142], [12.551, 8.607, 6.664], [9.166, 14.215, 2.053], [12.695, 13.916, 2.338], [3.982, 0.081, 2.833], [9.36, 9.943, 3.796], [0.628, 11.209, 5.95], [14.226, 14.292, 13.645], [6.033, 11.73, 2.219], [1.32, 5.702, 11.172], [10.59, 13.774, 13.276], [3.117, 12.596, 14.667], [3.117, 6.286, 2.203]], "Sb": [[3.365, 9.452, 11.702], [5.193, 13.746, 9.951], [5.888, 7.212, 5.17], [9.311, 5.439, 3.642], [2.159, 3.024, 4.578], [8.842, 10.354, 13.657], [3.762, 6.433, 12.208], [0.013, 10.671, 13.341], [7.988, 7.385, 10.841], [6.281, 2.476, 7.571], [12.211, 4.701, 5.655], [1.533, 0.623, 12.22], [7.271, 2.75, 1.324], [13.548, 6.452, 13.695], [1.751, 2.276, 0.614], [6.395, 4.159, 13.64], [1.903, 6.837, 6.353], [3.315, 10.782, 6.074], [10.603, 6.798, 13.824], [13.787, 3.23, 9.404], [2.082, 0.752, 7.918], [0.598, 8.995, 2.113]], "Te": [[8.158, 6.421, 6.661], [12.92, 12.457, 12.114], [4.126, 1.257, 5.669], [3.022, 8.563, 4.284], [12.614, 1.053, 0.331], [11.196, 0.817, 7.532], [11.308, 1.293, 11.47], [2.75, 8.715, 8.331], [3.723, 3.627, 2.155], [7.159, 13.643, 3.636], [5.673, 5.898, 9.902], [4.026, 1.569, 9.965], [13.817, 10.452, 3.972], [6.929, 9.332, 2.619], [2.947, 12.876, 8.403], [7.272, 2.175, 11.853], [10.791, 0.938, 3.544], [14.57, 0.453, 9.913], [14.031, 2.668, 6.241], [3.717, 3.589, 13.109], [8.003, 2.549, 5.216], [14.281, 7.682, 11.182], [0.471, 6.14, 3.147], [9.78, 4.048, 1.098], [5.777, 10.018, 10.354], [2.452, 12.672, 11.962], [10.718, 12.219, 1.311], [3.533, 12.136, 3.063], [13.035, 9.153, 0.382], [6.868, 14.459, 7.675], [1.243, 0.72, 3.045], [12.533, 6.173, 8.012], [7.234, 7.939, 13.465], [11.063, 12.029, 5.764], [14.671, 13.727, 6.086], [7.156, 10.764, 7.061], [8.825, 3.436, 8.974], [10.882, 9.099, 12.127], [14.464, 3.877, 12.305], [4.188, 5.174, 6.241], [0.303, 12.579, 0.772], [3.886, 9.478, 14.518], [5.863, 11.839, 14.308], [14.195, 10.295, 8.15], [14.004, 4.095, 1.694], [3.998, 0.429, 0.028], [1.578, 4.439, 8.865], [6.675, 5.855, 2.719], [10.415, 9.176, 8.301], [10.093, 5.28, 11.522], [2.049, 7.081, 14.581], [8.724, 12.409, 11.692], [10.748, 7.784, 2.965], [8.177, 0.45, 14.588]]}}, "structure_as_vasp_had_left_it": {"cubic_cell_side_angstrom": 14.751, "positions_angstrom": {"Ge": [[5.507, 8.2, 8.327], [9.38, 0.806, 9.602], [9.456, 11.785, 8.107], [10.116, 3.166, 6.695], [12.758, 12.801, 7.834], [9.597, 14.388, 5.649], [9.728, 2.799, 12.958], [8.862, 8.968, 6.128], [12.547, 8.632, 6.702], [9.182, 14.218, 2.053], [12.729, 13.883, 2.357], [3.932, 0.113, 2.766], [9.386, 9.958, 3.789], [0.602, 11.195, 5.967], [14.289, 14.279, 13.617], [6.04, 11.754, 2.229], [1.324, 5.689, 11.228], [10.636, 13.759, 13.266], [3.127, 12.601, 14.659], [3.092, 6.285, 2.202]], "Sb": [[3.396, 9.522, 11.725], [5.193, 13.727, 9.976], [5.862, 7.237, 5.136], [9.276, 5.449, 3.621], [2.294, 3.072, 4.627], [8.868, 10.356, 13.661], [3.776, 6.423, 12.23], [0.012, 10.634, 13.328], [8.029, 7.375, 10.831], [6.292, 2.441, 7.554], [12.187, 4.766, 5.682], [1.607, 0.642, 12.225], [7.278, 2.754, 1.283], [13.556, 6.41, 13.722], [1.422, 2.302, 0.741], [6.515, 4.175, 13.572], [1.879, 6.765, 6.432], [3.289, 10.752, 6.068], [10.599, 6.774, 13.835], [13.798, 3.259, 9.335], [2.078, 0.726, 7.908], [0.57, 9.035, 2.107]], "Te": [[8.147, 6.426, 6.626], [12.959, 12.454, 12.081], [4.208, 1.212, 5.609], [2.96, 8.513, 4.309], [12.669, 1.017, 0.339], [11.22, 0.848, 7.508], [11.372, 1.271, 11.459], [2.751, 8.687, 8.362], [3.613, 3.602, 2.065], [7.159, 13.679, 3.635], [5.687, 5.883, 9.925], [4.045, 1.559, 9.962], [13.775, 10.445, 3.995], [6.93, 9.348, 2.648], [2.972, 12.859, 8.38], [7.311, 2.111, 11.83], [10.822, 0.935, 3.53], [14.609, 0.484, 9.875], [14.047, 2.762, 6.262], [3.812, 3.647, 13.169], [8.018, 2.556, 5.199], [14.286, 7.667, 11.212], [0.447, 6.17, 3.185], [9.799, 4.046, 1.085], [5.794, 10.041, 10.33], [2.482, 12.637, 11.932], [10.724, 12.208, 1.316], [3.531, 12.162, 3.061], [13.014, 9.174, 0.377], [6.917, 14.434, 7.707], [1.201, 0.733, 3.138], [12.557, 6.2, 8.066], [7.234, 7.96, 13.443], [11.043, 12.053, 5.793], [14.668, 13.724, 6.097], [7.127, 10.755, 7.017], [8.821, 3.437, 8.975], [10.895, 9.074, 12.112], [14.46, 3.863, 12.335], [4.215, 5.15, 6.258], [0.325, 12.551, 0.752], [3.926, 9.499, 14.549], [5.903, 11.855, 14.319], [14.185, 10.312, 8.192], [13.884, 4.127, 1.798], [3.803, 0.487, 14.706], [1.618, 4.455, 8.91], [6.625, 5.858, 2.687], [10.384, 9.183, 8.318], [10.116, 5.257, 11.521], [2.042, 7.132, 14.594], [8.748, 12.413, 11.687], [10.743, 7.78, 2.927], [8.189, 0.436, 14.585]]}}, "electronic_dielectric_constant": null, "notes_on_the_results": {"why_null": "Values of refractive_index that aren't known to be sound are left out. Values of youngs_modulus_gpa, bulk_modulus_gpa and shear_modulus_gpa that aren't known to be sound are left out."}, "run_times": ["melt and quench on a learned NEP in LAMMPS, and an anneal on PET-MAD-S 1.6, 6 runs (96 to 104 atoms): 800 to 1,661 s each on 4 vCPUs (AMD EPYC, Intel Xeon).", "r²SCAN+rVV10 relaxation in our DFT code, 6 runs (96 to 104 atoms): 68 to 237 s each on 8 vCPUs (AMD EPYC, Intel Xeon).", "r²SCAN optical spectrum and HSE06 levels in our DFT code, 6 runs (96 to 104 atoms): 105 to 164 s each on 16 vCPUs (AMD EPYC)."]}